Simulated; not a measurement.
{"step": "CNH2* → NH2* + C*", "face": "RhAl(110)", "about": "Part of a network of reactions for the thermal atomic layer deposition of RhAl on itself. The slab was cut from the crystal at rev-vdW-DF2's lattice (a = 2.990 Å), and is 6.4 Å thick, with its lowest 50% of atoms held and Al and Rh outermost. In rev-vdW-DF2 it had the lowest surface energy of 8 endings of 5 low-index faces that aren't polar, each in its smallest cell, at chemical potentials midway between those of the film's equilibria with its two neighbouring solids. In rev-vdW-DF2's tests of this slab with Cl, CO and an adatom, a finer k-mesh than the energies' moved an energy of adsorption by up to 0.04 eV (2.3%), a wider cell (where the site was the same) by 0.009 eV (0.5%), and more held layers by 0.06 eV (3.7%), where the percentages are of those energies' mean size.", "method": "Plane-wave PAW DFT in our DFT code. rev-vdW-DF2 made the structures and vibrations, from starts that learned potentials proposed, and r²SCAN+rVV10, optB88-vdW and RPBE are single points on those structures. optB88-vdW is close kin to rev-vdW-DF2, so their agreement shows little, and RPBE has no dispersion, so it binds large fragments too weakly. A star marks what is adsorbed. Each fragment is alone in its cell on a clean face, where a film that grows is crowded and rough. Energies are electronic, with no zero-point energy unless they say so. The slab is Al32Rh32, with its lowest 32 atoms held, in a cell of 1.01 nm² by 22.5 Å, with a dipole correction. Its k-mesh is 2×2 shifted for structures and 3×3 for energies, which are extrapolated from a Gaussian smearing of 0.2 eV. Each energy had a search for lower electronic states. rev-vdW-DF2's also tested for a magnet, and the other methods have spin only where it found one. Wavenumbers are with the slab held still, so by the reduced mass the stretch of a bond to one of its atoms is too low, by up to about half where that atom is much the lighter. Reactants and products are each at their lowest found, and apart, from runs that aren't among those timed here. Atoms count as bonded within 1.22 times the sum of their covalent radii plus 0.1 Å, and hollows of different stacking aren't told apart.", "search": "The learned potential PET-MAD began 18 scans and 40 guesses with the bonds half made, and refined the lowest, which it also tried at 24 other places. Another learned potential climbed from 32 copies of the lowest tops. DFT tried 1 of the lowest paths, and a lower one may exist. Moves between sites and conformers are taken to be faster than the step. One calculator jumped between all these structures, which is the likely cause of any warning on its trajectory's energy.", "known_errors": ["Against 15 barriers of small molecules on Ru, Rh, Ir and NiAl, derived from measurements (three are those of functionals that match molecular beams, one of them RPBE), the mean absolute error was 0.41 eV (46% of the mean size) in rev-vdW-DF2, 0.50 (55%) in r²SCAN+rVV10, 0.35 (39%) in optB88-vdW and 0.16 (18%) in RPBE. On average rev-vdW-DF2 put the 7 from the gas 0.56 eV (77%) too low, the 5 splittings on the surface 0.29 eV (31%) too low and the 3 recombinations 0.28 eV (22%) too high. In rev-vdW-DF2, 29 differences between them of over 0.2 eV (0.87 on average) were 58% off, and 86% had the right sign. So rev-vdW-DF2 missed our pass mark (0.2 eV and 25%, with differences under 50% off and 85% right in sign). RPBE met it. Trends between faces are barely tested. No measured case had a halogen, a precursor or a large ligand, or was on Mo or a silicide.", "A random 162 steps were searched again on PET-MAD alone, about three times as hard and from another seed. In rev-vdW-DF2 its top was over 0.1 eV lower (about 14% of a typical barrier) in 24, and that much higher in 11. Only 10 of the lower ones were converged saddles that lead to the products, and those were at most 0.5 eV lower.", "As a test of the program alone, VASP made r²SCAN+rVV10 single points on the same structures for 1099 steps of smaller fragments without spin. Its barriers differed from our DFT code's by a mean 0.004 eV (0.6% of their mean size), and by at most 0.03."], "outcome": "The top is a saddle that was converged on DFT's forces, with a negative curvature along its mode. DFT relaxations from its two sides gave the structures before and after it. Those could stop at 0.05 eV/Å, so either may be a shelf and no true minimum.", "top_above_the_reactants_eV": {"rev-vdW-DF2": 1.66, "r²SCAN+rVV10": 1.72, "optB88-vdW": 1.57, "RPBE": 1.71, "range": "0.15 eV, 9% of their mean size (0.15 eV without RPBE)"}, "reaction_energy_eV": {"rev-vdW-DF2": 0.88, "r²SCAN+rVV10": 0.83, "optB88-vdW": 0.74, "RPBE": 1.23, "range": "0.49 eV, 53% of their mean size (0.14 eV without RPBE)", "signs": "agree"}, "rates": {"about": "By transition-state theory, at kT/h over the highest in free energy of the top and the two sides, with no tunnelling, diffusion or count of equivalent paths. Where two fragments meet, a constant is per site, and is to be multiplied by both coverages. The adsorbate's atoms vibrate harmonically on a rigid slab, with imaginary modes and those under 50 cm⁻¹ raised to that, which understates the entropy of what is loosely bound.", "°C": [200, 300, 400], "forward": {"rev-vdW-DF2_zero_point_change_to_the_top_eV": -0.09, "rev-vdW-DF2_prefactor_over_the_top_at_300_°C_per_s": "6.8e+12", "log10_rate_constant_per_s": {"rev-vdW-DF2": [-3.9, -0.9, 1.2], "r²SCAN+rVV10": [-4.6, -1.5, 0.7], "optB88-vdW": [-2.9, -0.1, 1.9], "RPBE": [-4.5, -1.4, 0.8], "range": [1.7, 1.4, 1.2], "range_without_RPBE": [1.7, 1.4, 1.2]}}, "backward": {"rev-vdW-DF2_zero_point_change_to_the_top_eV": -0.06, "rev-vdW-DF2_prefactor_over_the_top_at_300_°C_per_s": "2.3e+13", "log10_rate_constant_per_s": {"rev-vdW-DF2": [5.7, 7.1, 8.1], "r²SCAN+rVV10": [4.4, 6.1, 7.2], "optB88-vdW": [5.2, 6.7, 7.7], "RPBE": [8.9, 9.7, 10.3], "range": [4.5, 3.6, 3.1], "range_without_RPBE": [1.3, 1.0, 0.9]}}}, "in_rev-vdW-DF2": {"apart": {"CNH2*": "C to 2 Rh", "C*": "C to 2 Al and 2 Rh", "NH2*": "N to 1 Al and 1 Rh"}, "along_the_path": {"before": {"eV_against_the_top_on_the_structures_mesh": -1.64, "parting_C1–N2_Å": 1.32, "bonded": "C to 2 Rh"}, "top": {"eV_against_the_top_on_the_structures_mesh": 0.0, "parting_C1–N2_Å": 2.31, "bonded": "C to 2 Al and 2 Rh; N to 1 Al"}, "after": {"eV_against_the_top_on_the_structures_mesh": -0.76, "parting_C1–N2_Å": 3.32, "bonded": "C to 2 Al and 2 Rh; N to 1 Al and 1 Rh"}}, "at_the_top": {"bonds_to_the_slab_Å": {"C1–Rh(s)": [1.88, 1.88], "C1–Al(s)": [2.41, 2.53], "N2–Al(s)": [1.86]}, "own_bonds_Å": {"N2–H3": 1.02, "N2–H4": 1.02}, "bader_charge_e": -1.1, "bader_charges_e": {"C1": -0.54, "N2": -1.28, "H3": 0.36, "H4": 0.36}, "work_function_eV": {"clean": 5.05, "with_it": 4.71}, "d_band_centre_of_the_bonded_atoms_when_clean_eV": -1.61, "largest_move_of_a_slab_atom_Å": 0.4, "wavenumbers_cm-1": "218i 105 166 315 459 514 556 557 617 1499 3399 3504", "structure_Å": "C1 0.00 0.00 1.13; N2 1.67 -1.18 2.20; H3 1.23 -1.90 2.78; H4 2.20 -0.53 2.79; Al(s) -1.85 1.31 0.01; Al(s) 1.86 -1.32 0.35; Rh(s) 0.80 1.20 -0.09; Rh(s) -0.86 -1.16 -0.09"}}, "run_times": ["a search for a fragment's poses with the learned potential PET-MAD (68 atoms): 103 s on 16 vCPUs (AMD EPYC).", "a search for a step's saddles with the learned potential PET-MAD (68 atoms): 618 s on 16 vCPUs (AMD EPYC).", "rev-vdW-DF2 search for a saddle and its ends in our DFT code, with the learned potential PET-MAD choosing the steps (68 atoms): 266 s on 16 vCPUs (AMD EPYC).", "rev-vdW-DF2 relaxation of a slab in our DFT code (64 atoms): 21 s on 16 vCPUs (AMD EPYC).", "rev-vdW-DF2 single point on a slab in our DFT code, with a search for lower electronic states, 3 runs (64 to 68 atoms): 12 to 139 s each on 16 vCPUs (AMD EPYC).", "r²SCAN+rVV10 single point on a slab in our DFT code, with a search for lower electronic states, 2 runs (64 to 68 atoms): 55 to 64 s each on 16 vCPUs (AMD EPYC).", "optB88-vdW single point on a slab in our DFT code, with a search for lower electronic states, 2 runs (64 to 68 atoms): 19 to 24 s each on 16 vCPUs (AMD EPYC).", "RPBE single point on a slab in our DFT code, with a search for lower electronic states, 2 runs (64 to 68 atoms): 16 to 18 s each on 16 vCPUs (AMD EPYC).", "searches for saddles and their ends with a learned potential, and not DFT (68 atoms): 19 s on one shared H100.", "rev-vdW-DF2 force constants of an adsorbate by finite differences in our DFT code (68 atoms): 188 s on 16 vCPUs (AMD EPYC)."]}